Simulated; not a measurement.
{"formula": "K2ThSeS2", "space_group": "C2/m", "property": "point defect", "of": {"defect": "Nb on Th's site"}, "method": {"name": "r²SCAN+rVV10 supercell at one k-point, searched from several starting structures in PBEsol, corrected for its size, and set against HSE06's band edges", "program": "VASP 6.6.1, with our DFT code for the band edges and the permittivity, and pydefect 0.10.1 for the correction"}, "notes": ["Charges from +2 to −3 were calculated, in a supercell of 48 atoms whose images lie 11.7 Å apart. There, at one mean-value k-point, away from Γ, VASP relaxed 23 defect structures with PBEsol, and then, with r²SCAN+rVV10, the best at each charge that the defect held. A relaxation stops, often at its first step in the second functional, once it is predicted to gain under 4 meV more in the first or 8 meV in the second, and that gain is counted. One that runs out of steps may have up to 50 meV left. The size correction (after Kumagai and Oba) uses a static permittivity of 7.9 to 12.6 by axis.", "Where Nb has a partly filled d or f shell, its levels are less sure, since r²SCAN misplaces such a shell. Much of the conduction-band bottom lies on Th, whose 5f levels r²SCAN+rVV10 misplaces, so the defect's levels are less sure than usual.", "The remaining notes are on the crystal's structure and ground state.", "The gap in r²SCAN+rVV10 is typically 20 to 30% too narrow, by our tests."], "caution": "Some of these results are doubtful; see the notes after them.", "structure": {"cell": {"a": 7.461, "b": 12.997, "c": 7.827, "beta": 109.2}, "sites": [["K", "2a", 0, 0, 0], ["K", "2d", 0, 0.5, 0.5], ["K", "4g", 0, 0.3378, 0], ["Th", "4h", 0, 0.1721, 0.5], ["Se", "4i", 0.2124, 0, 0.7196], ["S", "8j", 0.2424, 0.1845, 0.291]], "relaxed_in": "r²SCAN+rVV10", "starting_structure": "a calculated one, made by putting other elements into a structure from the Materials Project or the Crystallography Open Database and relaxing it with the learned potential PET-OMat"}, "values": {"host_band_gap_eV": 3.66, "stable_charges": [2, 1, 0, -1, -2], "transition_levels": [{"charges": "+2/+1", "above_valence_band_eV": 0.37, "below_conduction_band_eV": 3.29}, {"charges": "+1/0", "above_valence_band_eV": 1.94, "below_conduction_band_eV": 1.73}, {"charges": "0/-1", "above_valence_band_eV": 2.57, "below_conduction_band_eV": 1.09}, {"charges": "-1/-2", "above_valence_band_eV": 3.29, "below_conduction_band_eV": 0.38}], "formation_energy_with_fermi_level_at_valence_band_top_eV": {"+2": -0.88, "+1": -0.5, "0": 1.43, "-1": 4.0, "-2": 7.29}, "formation_energy_with_fermi_level_in_mid_gap_eV": 1.33, "growth_for_these_energies": {"favours_the_defect": "most", "chemical_potentials_from_elements_at_0_K_eV": {"Nb": -1.11, "Th": -4.33}, "in_equilibrium_with": ["the phases into which the crystal would decompose, in its place", "solid K₂ThS₃ from Alexandria", "solid K₂ThSe₃ from Alexandria", "solid K₂Se from the Materials Project", "solid K₂Nb₃S₆ from the Materials Project", "solid K₃NbS₄ from the Materials Project"]}, "unpaired_electrons": {"+2": 1, "+1": 0, "0": 1, "-1": 2, "-2": 3}, "capture_of_a_carrier": {"charge_before": 0, "captures": "hole", "zero_phonon_line_eV": 1.94, "relaxation_energy_eV": 0.43, "mean_phonon_energy_meV": 32, "huang_rhys_factor": 13.3, "classical_barrier_to_nonradiative_capture_eV": 1.32, "emission_peak_if_radiative_eV": 1.51, "emission_width_at_300_K_eV": 0.37}}, "ground_state": {"method": "r²SCAN+rVV10", "program": "our DFT code", "energy_above_hull_meV_per_atom": 6, "magnetic_order": "none"}, "notes_on_the_results": {"notes": ["Aligned by the mean electrostatic potential, HSE06's valence-band top lies 0.32 eV below r²SCAN+rVV10's, and its conduction-band bottom 0.20 eV above r²SCAN+rVV10's, whose gap is 3.15 eV with the supercell's settings. These values leave out spin–orbit coupling, which narrows the ground state's gap by 0.06 eV. Unless it is said below, a deep level stays put while those edges move, so its depth changes by that edge's shift.", "At a charge of +1, it has 4 S at 2.44 to 2.53 Å and 2 Se at 2.74 Å, where Th had 4 S at 2.79 to 2.81 Å and 2 Se at 2.95 Å. At a charge of 0, with one unpaired electron and 91% of the atoms' spin on one Nb, it has 4 S at 2.52 to 2.58 Å and 2 Se at 2.77 Å, where Th had 4 S at 2.79 to 2.81 Å and 2 Se at 2.95 Å. At a charge of +2, with one unpaired electron and 85% of the atoms' spin on two Se, it has 4 S at 2.36 to 2.48 Å and 2 Se at 2.78 Å, where Th had 4 S at 2.79 to 2.81 Å and 2 Se at 2.95 Å, and lies 0.4 Å off the site. At a charge of −1, with two unpaired electrons and 92% of the atoms' spin on one Nb, it has 4 S at 2.58 to 2.71 Å and 2 Se at 2.86 Å, where Th had 4 S at 2.79 to 2.81 Å and 2 Se at 2.95 Å. At a charge of −2, with three unpaired electrons and 92% of the atoms' spin on one Nb, it has 4 S at 2.71 to 2.76 Å and 2 Se at 2.91 Å, where Th had 4 S at 2.79 to 2.81 Å and 2 Se at 2.95 Å.", "These energies put the crystal 6 meV per atom above its competing phases of other formulas, which is within the functional's error, so it is taken as level with them, which narrows the chemical potentials' range or fixes them.", "At a charge of 0 the defect can capture a hole from the valence-band top, which frees 1.94 eV. The atoms then move, by 1.8 amu^½ Å in mass-weighted distance, and give 0.43 eV to phonons, so the emission peaks at 1.51 eV. Of that relaxation, 0.23 eV is the correction for the cell's size, mostly for the ions' polarisation beyond it. The motion and its forces are only those within the cell. By the forces that set off that motion, the phonons' mean energy is 32 meV, and so the Huang–Rhys factor is 13. That makes the band 0.28 eV wide at half its height in the cold, and 0.37 eV at 300 K. The two states' parabolas cross 1.3 eV up, which is the classical barrier to capture without light. Any error in HSE06's gap passes into these energies. Stiff modes rule the phonons' mean energy, so the Huang–Rhys factor is a lower bound. The hole is taken from its band's edge, though by this method it first traps itself in this crystal, by 0.43 eV, which would lower the zero-phonon line by as much. In our tests in GaN, this method's emission peaks were 0.15 to 0.9 eV too low.", "With the Fermi level at the valence-band top, the formation energy is 12.51 eV at a charge of −3. By these runs that charge is never stable, and in a larger cell the defect may not keep it.", "With the Fermi level less than 0.50 eV above the valence-band top, or less than 0.02 eV below the conduction-band bottom, its energy is below zero, so it would form until it had pushed the Fermi level back.", "By this method, the last hole at a charge of +2 is bound hardly more deeply, if at all, than one that traps itself in the perfect crystal, which gains 0.43 eV with its self-interaction avoided. So it may belong or pass to the host, and that charge may not be stable. Each charge's spin was chosen at a k-point that splits degenerate levels, and in PBEsol unless another came close there, so a higher one may be the true one. Only the nearest neighbours are listed, so longer bonds may be left out. HSE06 often makes so wide a gap too narrow, by a few tenths of an eV or, in the widest, by over 2 eV, so levels may lie further from one edge or both than is given, and one just inside the true gap may be missed. The edges' error also passes into the formation energies of charged states, and of those with a shallow or localised carrier."], "on_the_method": {"known_error": "Twenty donors' levels were 0.15 eV from measured ones on average, but the seven deeper than 0.1 eV were 0.4 off and the worst 1.4; formation energies were 0.5 eV off for Schottky and Frenkel pairs, nearly all in halides, and a like calculation of neutral oxygen vacancies was 0.8 eV off."}}, "run_times": {"this_property": ["Our DFT code, r²SCAN single point, 2 runs (12 atoms): 9 s (3×3×3 k-mesh) and 28 s (108 k-points) on 4 vCPUs (Intel Xeon).", "Our DFT code, r²SCAN single point with band energies (12 atoms, 3×3×3 k-mesh, bands at 69 k-points): 14 s on 16 vCPUs (Intel Xeon).", "Our DFT code, r²SCAN single point with band energies, 2 runs (12 atoms): 16 s (3×3×3 k-mesh, bands at 10 k-points) and 23 s (4×4×4 k-mesh, bands at 4 k-points) on 4 vCPUs (Intel Xeon).", "Our DFT code, HSE06 single point with band energies (12 atoms, 20 k-points, bands at 1 k-point): 59 s on 16 vCPUs (Intel Xeon).", "Our DFT code, r²SCAN DFPT Γ-point phonons, permittivity and Born charges with their ground state (12 atoms, 3×3×3 k-mesh, further k-points of its own for the field's response): 19 s on 16 vCPUs (AMD EPYC).", "pydefect, finite-size charge corrections, 29 runs: 2 to 3 s each on 4 vCPUs, summing to 71 s.", "Its runs, timed or not, include those on the perfect crystal, and any on an element, but not those behind its hull of competing phases."]}}